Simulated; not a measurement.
{"formula": "Pb2ZrTiO6", "space_group": "R3m", "property": "a dopant's or impurity's charge states, levels and formation energy", "of": {"defect": "Mo on Zr's site"}, "series": ["Guests on Zr's site in Pb2ZrTiO6 (R3m)", "Mo on Zr's site in different crystals"], "results": {"r²SCAN": {"method": {"name": "r²SCAN supercell at one k-point, searched from several starting structures in PBEsol, corrected for its size, and set against HSE06's band edges, with the energies of the states that are stable or nearly so from a larger supercell of 130 atoms", "program": "VASP 6.6.1 for the supercells and the alignment of the band edges, and our DFT code for the host's permittivities, gap in HSE06 and competing phases, with our own scripts for the search, the relaxations and the size correction", "known_error": "As it's run here, against 33 measured levels of 4d and 5d metals on a site (21 in Si or Ge), this method was 0.18 eV off on average, or 14% of the gap (35% at worst), and mostly too high, where guessing mid-gap is 26% off. Any that it didn't find in the gap (5) count as at its edge. That passed our mark. The tests of the method as it's run here weren't blind: the calculation, and our rules for which values count, were refined after results on those cases had been seen, though nothing was fitted to them. Formation energies were checked only for 8 interstitial 3d metals in Si, and were 0.43 eV (16%) from measured ones on average, and mostly too low.", "formation_energies": "They are VASP's, all lowered by 0.05 eV, which is our DFT code's difference from it on single points at a charge of +2, each with its own elements. That is because VASP's PAW files here are lighter."}, "values": {"host_band_gap_in_HSE06_eV": 3.88, "stable_charges": [2, 1, 0, -1], "further_charges_may_be_stable": true, "transition_levels": [{"charges": "+2/+1", "above_valence_band_eV": 2.43, "below_conduction_band_eV": 1.45}, {"charges": "+1/0", "above_valence_band_eV": 2.62, "below_conduction_band_eV": 1.25}, {"charges": "0/-1", "above_valence_band_eV": 2.65, "below_conduction_band_eV": 1.23}], "formation_energy_with_fermi_level_at_valence_band_top_eV": {"+2": -4.18, "+1": -1.75, "0": 0.87, "-1": 3.52}, "formation_energy_with_fermi_level_in_mid_gap_eV": -0.3, "growth_for_these_energies": {"favours_the_defect": "most", "chemical_potentials_from_elements_at_0_K_eV": {"Mo": -1.9, "Zr": -6.26}, "in_equilibrium_with": ["the phases into which the crystal would decompose, in its place", "elemental Pb", "solid PbO from the Materials Project", "solid Pb₂MoO₅ from the Materials Project", "solid ZrO₂ from the Materials Project"]}, "unpaired_electrons": {"+2": 0, "+1": 1, "0": 2, "-1": 3}}, "bader_charges": {"method": "Bader's partition of r²SCAN's density in our DFT code, on VASP's structures and spins, in units of e. They are usually much smaller than formal charges.", "by_the_cell's_charge": {"+2": {"guest": 2.84, "atom_that_it_replaces": 2.64, "nearest_neighbours": [{"element": "O", "count": 6, "mean_charge": -1.16, "in_the_perfect_crystal": -1.3}]}, "+1": {"guest": 2.58, "atom_that_it_replaces": 2.64, "nearest_neighbours": [{"element": "O", "count": 6, "mean_charge": -1.2, "in_the_perfect_crystal": -1.3}]}, "0": {"guest": 2.31, "atom_that_it_replaces": 2.64, "nearest_neighbours": [{"element": "O", "count": 6, "mean_charge": -1.24, "in_the_perfect_crystal": -1.3}]}, "−1": {"guest": 2.01, "atom_that_it_replaces": 2.64, "nearest_neighbours": [{"element": "O", "count": 6, "mean_charge": -1.27, "in_the_perfect_crystal": -1.3}]}, "−4": {"guest": 1.69, "atom_that_it_replaces": 2.64, "nearest_neighbours": [{"element": "O", "count": 6, "mean_charge": -1.27, "in_the_perfect_crystal": -1.3}]}}}, "second_code": {"method": "Our DFT code repeated the stable states in r²SCAN as single points on VASP's structures and spins, with its own PAW files and its own energies of the elements. It then searched each for a lower electronic state, with the spin free and the atoms held. The structures, the band edges, any change in a larger supercell and any hydrogen-like estimate are taken from the first calculation, so those aren't checked.", "levels_above_valence_band": {"(+2/+1)": {"VASP_eV": 2.43, "dft_eV": 2.42, "difference_as_percent_of_the_gap": -0.2}, "(+1/0)": {"VASP_eV": 2.62, "dft_eV": 2.61, "difference_as_percent_of_the_gap": -0.4}, "(0/−1)": {"VASP_eV": 2.65, "dft_eV": 2.64, "difference_as_percent_of_the_gap": -0.1}}, "formation_energy_from_the_elements_in_mid_gap": {"VASP_eV": 4.1, "dft_eV": 4.05, "difference_as_percent": -1.1}, "search_by_charge": {"+2": "It found no state more than 0.05 eV lower.", "+1": "It found no state more than 0.05 eV lower.", "0": "It found no state more than 0.05 eV lower.", "−1": "It found no state more than 0.05 eV lower.", "−4": "It found a state 0.23 eV below its first run, with opposed moments and no net spin."}}, "g0w0": {"method": "Our DFT code ran G₀W₀ from r²SCAN, without spin–orbit coupling, on the host's own cell, with a k-mesh of 4×4×4, and on the defect's closed shells, with the supercell's 60 sites and one k-point. A closed shell's quasiparticle gives the level with the atoms held, and our own code corrects that for the cell's size, taking its charge as a point. VASP's energy of the relaxation that follows is added where an electron leaves, and subtracted where one arrives. A level that takes several electrons at once is the mean of its steps. These levels weren't converged in the cell's size or checked against measurements, and a d or f level can depend strongly on the functional from which G₀W₀ starts.", "host's_gap_eV": 4.11, "levels": {"(+2/+1)": {"r²SCAN's_level_as_percent_of_HSE06's_gap": 63, "G₀W₀'s_level_above_its_valence_band_eV": 2.55, "as_percent_of_its_gap": 62, "steps": [{"from_charge": 2, "to_charge": 1, "G₀W₀'s_level_with_the_atoms_held_eV": 3.35, "r²SCAN's_relaxation_energy_eV": 0.77, "change_in_a_larger_supercell_eV": -0.02}]}}}}, "HSE06": {"method": {"name": "HSE06 supercell at one k-point, with the atoms relaxed from where r²SCAN left them after a search in PBEsol, and also from where the other hybrid did, and corrected for its size, with r²SCAN's changes of energy in a larger supercell of 130 atoms", "program": "Our DFT code, after the semilocal runs in VASP 6.6.1, with our own scripts for the search, the relaxations and the size correction", "known_error": "As it's run here, against 33 measured levels of 4d and 5d metals on a site (21 in Si or Ge), this method was 0.12 eV off on average, or 10% of the gap (32% at worst), and mostly too high, where guessing mid-gap is 26% off. Any that it didn't find in the gap (6) count as at its edge. That passed our mark. The tests of the method as it's run here weren't blind: the calculation, and our rules for which values count, were refined after results on those cases had been seen, though nothing was fitted to them."}, "values": {"host_band_gap_eV": 3.92, "stable_charges": [2, 1, 0, -1, -3], "further_charges_may_be_stable": true, "transition_levels": [{"charges": "+2/+1", "above_valence_band_eV": 2.3, "below_conduction_band_eV": 1.62}, {"charges": "+1/0", "above_valence_band_eV": 2.56, "below_conduction_band_eV": 1.36}, {"charges": "0/-1", "above_valence_band_eV": 2.6, "below_conduction_band_eV": 1.32}, {"charges": "-1/-3", "above_valence_band_eV": 3.22, "below_conduction_band_eV": 0.7}], "capture_of_a_carrier": {"charge_before": 1, "captures": "hole", "zero_phonon_line_eV": 2.3, "relaxation_energy_eV": 1.12, "mean_phonon_energy_meV": 68, "huang_rhys_factor": null, "classical_barrier_to_nonradiative_capture_eV": 0.31, "emission_peak_if_radiative_eV": 1.17, "emission_width_at_300_K_eV": 0.7}}}, "DD-RSH-CAM": {"method": {"name": "DD-RSH-CAM supercell at one k-point, with the atoms relaxed from where r²SCAN left them after a search in PBEsol, and also from where the other hybrid did, and corrected for its size, with r²SCAN's changes of energy in a larger supercell of 130 atoms", "program": "Our DFT code, after the semilocal runs in VASP 6.6.1, with our own scripts for the search, the relaxations and the size correction", "known_error": "As it's run here, against 31 measured levels of 4d and 5d metals on a site (21 in Si or Ge), this method was 0.17 eV off on average, or 13% of the gap (32% at worst), and mostly too high, where guessing mid-gap is 25% off. Any that it didn't find in the gap (6) count as at its edge. That passed our mark. It gave no value for 2 more. The tests of the method as it's run here weren't blind: the calculation, and our rules for which values count, were refined after results on those cases had been seen, though nothing was fitted to them."}, "values": {"host_band_gap_eV": 4.42, "stable_charges": [2, 1, 0, -1, -3], "transition_levels": [{"charges": "+2/+1", "above_valence_band_eV": 2.4, "below_conduction_band_eV": 2.02}, {"charges": "+1/0", "above_valence_band_eV": 2.64, "below_conduction_band_eV": 1.77}, {"charges": "0/-1", "above_valence_band_eV": 2.66, "below_conduction_band_eV": 1.75}, {"charges": "-1/-3", "above_valence_band_eV": 3.23, "below_conduction_band_eV": 1.19}], "capture_of_a_carrier": {"charge_before": 1, "captures": "hole", "zero_phonon_line_eV": 2.4, "relaxation_energy_eV": 1.3, "mean_phonon_energy_meV": 71, "huang_rhys_factor": null, "classical_barrier_to_nonradiative_capture_eV": 0.23, "emission_peak_if_radiative_eV": 1.1, "emission_width_at_300_K_eV": 0.76}}}}, "formation_energy_from_the_elements_in_mid_gap": {"about": "The guest comes from its element at 0 K, and any atom that it replaces returns to its own, so no compound limits their chemical potentials. The Fermi level is in the middle of HSE06's gap, and each method has its own lowest charge there. The elements have r²SCAN's structures and magnetic orders in each method, but for weak moments and moves worth under 0.05 eV, and any change that r²SCAN found in a larger supercell is added in each. Unless it's noted otherwise, the r²SCAN and rev-vdW-DF2 values are VASP's, shifted by our DFT code's difference from it on single points in r²SCAN. The HSE06 value comes from the same code and supercells as its levels, with no dispersion forces. The rev-vdW-DF2 value comes from single points in VASP on r²SCAN's structures and spins, at each charge within 0.5 eV of the lowest in r²SCAN. HSE06's and rev-vdW-DF2's formation energies haven't been checked against measurements. HSE06's value rests on elemental Mo and Zr, and a hybrid is poorly suited to a metal with partly filled d bands.", "r²SCAN": {"program": "VASP, shifted towards our DFT code", "charge": 2, "energy_eV": 4.05}, "HSE06": {"program": "our DFT code", "charge": 2, "energy_eV": 4.32, "by_charge_with_fermi_level_at_valence_band_top_eV": {"+2": 0.4, "+1": 2.69, "0": 5.25, "−1": 7.85, "−3": 14.29}}, "rev-vdW-DF2": {"program": "VASP, shifted towards our DFT code", "charge": 2, "energy_eV": 3.88}, "agreement": {"on_the_sign": "they agree", "spread_eV": 0.44, "spread_as_percent_of_the_mean_size": 11}}, "explaining_quantities": {"about": "These are for the first supercell, and the charges that came out stable, except those whose energy is only an estimate. Each functional relaxes from the last one's structure, and stops once it's predicted to gain under 8 meV more (16 in r²SCAN, after its first step), so distances may be a few hundredths of an Å off its own minimum, or still the last one's. One k-point can split bonds that should be equal, by as much as 6% for a soft centre in a narrow gap, and so a splitting of that size doesn't show a real distortion. A guest's move off its site may be false too. Orbitals are Kohn–Sham ones at the supercell's one k-point, which misses the band edges, and count from that functional's own valence-band top with no correction for the cell's charge, so they aren't transition levels. The nearest atoms needn't all be bonded.", "host_band_edges_on_r²SCAN's_structure_with_the_mean_potentials_aligned": {"r²SCAN": {"valence_band_top_eV": 0.0, "conduction_band_bottom_eV": 2.99}, "HSE06": {"valence_band_top_eV": -0.43, "conduction_band_bottom_eV": 3.45}}, "host_static_permittivity_in_r²SCAN_principal_values": [30.0, 177.4, 177.4], "r²SCAN": {"moments_and_shares": "within VASP's atomic spheres", "nearest_atoms_of_the_replaced_atom_Å": {"O": [2.02, 2.02, 2.02, 2.19, 2.19, 2.2]}, "by_charge": {"+2": {"nearest_atoms_Å": {"O": [1.8, 1.8, 1.8, 2.1, 2.12, 2.13]}, "guest_off_its_site_Å": 0.02, "largest_move_of_a_host_atom_Å": 0.25, "the_cell's_moment_μB": 0, "highest_filled_orbital": {"eV": -0.24, "percent_on_the_guest": 0}, "lowest_empty_orbital": {"eV": 2.39, "percent_on_the_guest": 63}}, "+1": {"nearest_atoms_Å": {"O": [1.77, 1.94, 1.97, 2.1, 2.11, 2.14]}, "guest_off_its_site_Å": 0.04, "largest_move_of_a_host_atom_Å": 0.28, "the_cell's_moment_μB": 1, "moment_on_the_guest_μB": 0.78, "highest_filled_orbital": {"eV": 1.57, "percent_on_the_guest": 65}, "lowest_empty_orbital": {"eV": 2.55, "percent_on_the_guest": 61}}, "0": {"nearest_atoms_Å": {"O": [1.91, 1.94, 2.09, 2.1, 2.11, 2.13]}, "guest_off_its_site_Å": 0.08, "largest_move_of_a_host_atom_Å": 0.27, "the_cell's_moment_μB": 2, "moment_on_the_guest_μB": 1.52, "highest_filled_orbital": {"eV": 1.84, "percent_on_the_guest": 66}, "lowest_empty_orbital": {"eV": 2.65, "percent_on_the_guest": 67}}, "-1": {"nearest_atoms_Å": {"O": [2.07, 2.07, 2.1, 2.11, 2.12, 2.12]}, "guest_off_its_site_Å": 0.12, "largest_move_of_a_host_atom_Å": 0.28, "the_cell's_moment_μB": 3, "moment_on_the_guest_μB": 2.25, "highest_filled_orbital": {"eV": 1.94, "percent_on_the_guest": 70}, "lowest_empty_orbital": {"eV": 3.07, "percent_on_the_guest": 6}}, "-4": {"is_settled": false, "nearest_atoms_Å": {"O": [2.09, 2.09, 2.12, 2.12, 2.13, 2.14]}, "guest_off_its_site_Å": 0.13, "largest_move_of_a_host_atom_Å": 0.27, "the_cell's_moment_μB": 0, "highest_filled_orbital": {"eV": 2.9, "percent_on_the_guest": 45}, "lowest_empty_orbital": {"eV": 3.42, "percent_on_the_guest": 4}}}}, "HSE06": {"moments_and_shares": "Hirshfeld's and Voronoi's, in our DFT code", "nearest_atoms_of_the_replaced_atom_Å": {"O": [2.0, 2.01, 2.01, 2.21, 2.21, 2.22]}, "by_charge": {"+2": {"nearest_atoms_Å": {"O": [1.77, 1.77, 1.77, 2.11, 2.12, 2.14]}, "guest_off_its_site_Å": 0.05, "largest_move_of_a_host_atom_Å": 0.27, "the_cell's_moment_μB": 0, "highest_filled_orbital": {"eV": -0.24, "percent_on_the_guest": 0}, "lowest_empty_orbital": {"eV": 3.31, "percent_on_the_guest": 50}}, "+1": {"nearest_atoms_Å": {"O": [1.74, 1.92, 1.94, 2.11, 2.12, 2.15]}, "guest_off_its_site_Å": 0.05, "largest_move_of_a_host_atom_Å": 0.28, "the_cell's_moment_μB": 1, "moment_on_the_guest_μB": 0.76, "highest_filled_orbital": {"eV": 1.27, "percent_on_the_guest": 52}, "lowest_empty_orbital": {"eV": 3.57, "percent_on_the_guest": 48}}, "0": {"nearest_atoms_Å": {"O": [1.9, 1.92, 2.09, 2.11, 2.13, 2.14]}, "guest_off_its_site_Å": 0.1, "largest_move_of_a_host_atom_Å": 0.28, "the_cell's_moment_μB": 2, "moment_on_the_guest_μB": 1.52, "highest_filled_orbital": {"eV": 1.56, "percent_on_the_guest": 55}, "lowest_empty_orbital": {"eV": 3.69, "percent_on_the_guest": 53}}, "-1": {"nearest_atoms_Å": {"O": [2.07, 2.08, 2.11, 2.14, 2.14, 2.15]}, "guest_off_its_site_Å": 0.13, "largest_move_of_a_host_atom_Å": 0.31, "the_cell's_moment_μB": 3, "moment_on_the_guest_μB": 2.3, "highest_filled_orbital": {"eV": 1.65, "percent_on_the_guest": 60}, "lowest_empty_orbital": {"eV": 4.03, "percent_on_the_guest": 5}}, "-3": {"nearest_atoms_Å": {"O": [2.05, 2.08, 2.09, 2.11, 2.13, 2.13]}, "guest_off_its_site_Å": 0.13, "largest_move_of_a_host_atom_Å": 0.29, "the_cell's_moment_μB": 1, "moment_on_the_guest_μB": 2.27, "highest_filled_orbital": {"eV": 2.33, "percent_on_the_guest": 1}, "lowest_empty_orbital": {"eV": 4.08, "percent_on_the_guest": 5}}}}, "DD-RSH-CAM": {"moments_and_shares": "Hirshfeld's and Voronoi's, in our DFT code", "nearest_atoms_of_the_replaced_atom_Å": {"O": [2.0, 2.0, 2.01, 2.22, 2.22, 2.23]}, "by_charge": {"+2": {"nearest_atoms_Å": {"O": [1.76, 1.77, 1.77, 2.12, 2.13, 2.15]}, "guest_off_its_site_Å": 0.07, "largest_move_of_a_host_atom_Å": 0.29, "the_cell's_moment_μB": 0, "highest_filled_orbital": {"eV": -0.22, "percent_on_the_guest": 0}, "lowest_empty_orbital": {"eV": 3.72, "percent_on_the_guest": 51}}, "+1": {"nearest_atoms_Å": {"O": [1.73, 1.91, 1.94, 2.12, 2.14, 2.16]}, "guest_off_its_site_Å": 0.06, "largest_move_of_a_host_atom_Å": 0.29, "the_cell's_moment_μB": 1, "moment_on_the_guest_μB": 0.8, "highest_filled_orbital": {"eV": 0.88, "percent_on_the_guest": 49}, "lowest_empty_orbital": {"eV": 4.04, "percent_on_the_guest": 52}}, "0": {"nearest_atoms_Å": {"O": [1.89, 1.91, 2.09, 2.12, 2.14, 2.15]}, "guest_off_its_site_Å": 0.1, "largest_move_of_a_host_atom_Å": 0.29, "the_cell's_moment_μB": 2, "moment_on_the_guest_μB": 1.57, "highest_filled_orbital": {"eV": 1.28, "percent_on_the_guest": 54}, "lowest_empty_orbital": {"eV": 4.23, "percent_on_the_guest": 55}}, "-1": {"nearest_atoms_Å": {"O": [2.07, 2.08, 2.11, 2.14, 2.15, 2.15]}, "guest_off_its_site_Å": 0.14, "largest_move_of_a_host_atom_Å": 0.33, "the_cell's_moment_μB": 3, "moment_on_the_guest_μB": 2.37, "highest_filled_orbital": {"eV": 1.35, "percent_on_the_guest": 60}, "lowest_empty_orbital": {"eV": 4.7, "percent_on_the_guest": 5}}, "-3": {"nearest_atoms_Å": {"O": [2.07, 2.08, 2.09, 2.1, 2.15, 2.15]}, "guest_off_its_site_Å": 0.12, "largest_move_of_a_host_atom_Å": 0.26, "the_cell's_moment_μB": 1, "moment_on_the_guest_μB": 2.36, "highest_filled_orbital": {"eV": 1.62, "percent_on_the_guest": 0}, "lowest_empty_orbital": {"eV": 4.78, "percent_on_the_guest": 5}}}}}, "structure": {"host": {"relaxed_in": "r²SCAN", "relaxed_by": "our DFT code", "cell": {"a": 5.734, "c": 14.243}, "sites": [["Pb", "3a", 0, 0, 0], ["Pb", "3a", 0, 0, 0.4975], ["Zr", "3a", 0, 0, 0.7297], ["Ti", "3a", 0, 0, 0.2297], ["O", "9b", 0.1667, 0.8333, 0.2936], ["O", "9b", 0.1768, 0.8232, 0.7988]], "starting_structure": "a calculated one from the Materials Project"}, "defect_in_r²SCAN": {"supercell_vectors_Å": [[5.734, -6.621, -4.748], [-2.867, 8.276, -4.748], [5.734, 6.621, 4.748]], "the_16_nearest_atoms_from_the_guest_by_charge_Å": {"+2": [["O", 1.35, -0.78, 0.89], ["O", -0.01, 1.57, 0.87], ["O", -1.36, -0.79, 0.87], ["O", -0.01, -1.56, -1.4], ["O", 1.38, 0.8, -1.39], ["O", -1.39, 0.82, -1.39], ["Pb", 0.01, 0.04, -3.31], ["Pb", -2.91, -1.66, -0.94], ["Pb", 2.92, -1.65, -0.96], ["Pb", -0.03, 3.36, -0.96], ["Pb", -0.02, -3.38, 1.45], ["Pb", -2.93, 1.73, 1.44], ["Pb", 2.94, 1.7, 1.45], ["Pb", -0.01, 0.01, 3.83], ["Ti", 0.0, -3.25, -2.35], ["Ti", -2.85, 1.64, -2.34]], "+1": [["O", 1.27, -0.78, 0.95], ["O", -0.18, 1.68, 0.95], ["O", -1.55, -0.73, 0.96], ["O", -0.12, -1.59, -1.37], ["O", 1.4, 0.89, -1.3], ["O", -1.4, 0.84, -1.39], ["Pb", -0.17, -0.05, -3.33], ["Pb", -2.8, -1.61, -0.9], ["Pb", -0.1, 3.26, -0.91], ["Pb", -2.73, 1.68, 1.4], ["Pb", 3.0, -1.69, -1.0], ["Pb", 0.15, -3.37, 1.42], ["Pb", 2.98, 1.67, 1.42], ["Pb", 0.12, 0.06, 3.81], ["Ti", 2.77, 1.67, -2.33], ["Ti", 0.04, -3.27, -2.34]], "0": [["O", 1.31, -0.93, 1.03], ["O", -0.15, 1.64, 1.02], ["O", -1.58, -0.83, 1.09], ["O", -0.12, -1.61, -1.34], ["O", 1.49, 0.83, -1.24], ["O", -1.45, 0.81, -1.33], ["Pb", -0.22, -0.1, -3.33], ["Pb", -2.81, -1.6, -0.85], ["Pb", -0.1, 3.26, -0.85], ["Pb", 2.87, -1.6, -0.86], ["Pb", -2.67, 1.65, 1.45], ["Pb", 0.15, -3.19, 1.47], ["Pb", 2.91, 1.65, 1.47], ["Pb", 0.12, 0.06, 3.85], ["Ti", 2.78, 1.64, -2.3], ["Ti", 0.04, -3.3, -2.3]], "-1": [["O", 1.44, -0.96, 1.14], ["O", -0.07, 1.72, 1.15], ["O", -1.54, -0.84, 1.15], ["O", 1.51, 0.83, -1.22], ["O", -1.45, 0.86, -1.29], ["O", -0.03, -1.69, -1.29], ["Pb", -0.19, -0.12, -3.26], ["Pb", -0.08, 3.23, -0.77], ["Pb", 2.82, -1.61, -0.79], ["Pb", -2.83, -1.6, -0.8], ["Pb", 0.2, -3.11, 1.47], ["Pb", -2.64, 1.68, 1.49], ["Pb", 2.88, 1.61, 1.51], ["Pb", 0.16, 0.06, 3.9], ["Ti", 2.81, 1.63, -2.27], ["Ti", -2.85, 1.69, -2.26]], "-4, not settled": [["O", -1.4, -0.97, 1.21], ["O", -0.14, 1.71, 1.2], ["O", -1.61, 0.79, -1.14], ["O", 1.58, -0.76, 1.19], ["O", 1.48, 1.0, -1.17], ["O", 0.14, -1.8, -1.16], ["Pb", 0.0, 0.01, -3.04], ["Pb", 2.79, -1.6, -0.8], ["Pb", 0.02, 3.31, -0.81], ["Pb", -2.86, -1.67, -0.84], ["Pb", -2.81, 1.58, 1.53], ["Pb", 0.05, -3.24, 1.52], ["Pb", 2.8, 1.67, 1.54], ["Pb", 0.08, 0.04, 3.94], ["Ti", -2.84, 1.66, -2.22], ["Ti", 2.85, 1.65, -2.24]]}}}, "notes": {"on all the methods": ["Charges from +2 to −4 were calculated, in a supercell of 60 atoms whose images lie 10.0 Å apart. There, at one mean-value k-point, away from Γ, VASP relaxed 95 defect structures with PBEsol, and then, with r²SCAN, the best at each charge that the defect held. A relaxation stops, often at its first step in the second functional, once it is predicted to gain under 4 meV more in the first or 8 meV in the second (16 after its first step), and that gain is counted. One that runs out of steps may have up to 50 meV left. The size correction (after Kumagai and Oba) uses a static permittivity of 30 to 177 by axis. Of the structures in PBEsol, 56 began from random distortions, at charges of +2, +1, 0, −1, −2 and −4. Where PBEsol left other forms near the best there, the lowest few were relaxed in r²SCAN too. That stage found no clearly lower state that is counted. Since the first supercell's size can decide between close structures, three more of them, at a charge of −4, were relaxed in r²SCAN in a larger one too. No clearly lower state came of that.", "Only the nearest neighbours are listed, so longer bonds may be left out.", "Every value leaves out spin–orbit coupling, which in r²SCAN narrows the host's gap by 0.03 eV (1%).", "The host was relaxed with its symmetry kept. On a coarser k-mesh that both codes took, VASP's gap with the supercell's PAW files differs from our DFT code's in HSE06 by −0.056 eV (−1.4%), and in DD-RSH-CAM by +0.013 eV (+0.3%). The conduction-band bottom is set by our DFT code's gap, so depths below it from VASP's cells would change by as much against VASP's own.", "DD-RSH-CAM's share of exact exchange comes from the electronic permittivity in r²SCAN, and wasn't made self-consistent. Fitted to the screening in the random-phase approximation on r²SCAN's bands, its inverse range is 1.40 Å⁻¹.", "The search can still miss a lower structure. In 91 settled defects of a random sample, twelve further random starting structures at each charge that they held lowered the least energy at some Fermi level by over 0.1 eV in 11, in r²SCAN's first supercell. The median of those falls was 0.4 eV (17% of the gap), and the largest 1.9 eV. Counting unstable charges too, 27 of 424 states fell by over 0.1 eV. This record's values include no such further random structures.", "To scale any error here, 0.1 eV is 2.6% of this crystal's gap in HSE06. The tests and other runs of ours that the methods' notes cite mostly used earlier builds of the programs."], "on r²SCAN": ["At a charge of −4, r²SCAN in our DFT code has a state with opposed moments and no net spin that lies 0.23 eV lower on the same structure. It has a carrier in a wide orbital, which that functional's narrow gap favours, so it may be false.", "Aligned by the mean electrostatic potential, HSE06's valence-band top lies 0.43 eV below r²SCAN's, and its conduction-band bottom 0.46 eV above r²SCAN's, whose gap is 2.99 eV with the supercell's settings. Unless it is said below, a deep level stays put while those edges move, so its depth changes by that edge's shift.", "With r²SCAN, VASP also relaxed the states that are stable or nearly so in a larger supercell, of 130 atoms whose images lie 12.8 Å apart, and corrected them likewise. That changed their energies by +0.05 eV at +2, +0.02 eV at +1, +0.02 eV at 0, −0.04 eV at −1, −0.01 eV at −2, −0.16 eV at −3 and +0.02 eV at −4. The results include those changes, while the structures and the relaxation that follows a capture are the first cell's. Any other charge takes the change of the nearest one that was repeated. Counting from the valence-band top, the first cell alone gave (+2/+1) at 2.45 eV; (+1/0) at 2.62 eV; (0/−1) at 2.71 eV; (−1/−4) at 3.61 eV. Not all of that is settled.", "At a charge of +2, it has 6 O at 1.80 to 2.13 Å, where Zr had 6 O at 2.01 to 2.21 Å. At a charge of +1, with one unpaired electron and 76% of the atoms' spin on one Mo, it has 6 O at 1.77 to 2.14 Å, where Zr had 6 O at 2.01 to 2.21 Å. At a charge of 0, with two unpaired electrons and 82% of the atoms' spin on one Mo, it has 6 O at 1.91 to 2.13 Å, where Zr had 6 O at 2.01 to 2.21 Å. At a charge of −1, with three unpaired electrons and 81% of the atoms' spin on one Mo, it has 6 O at 2.07 to 2.12 Å, where Zr had 6 O at 2.01 to 2.21 Å. At a charge of −4, it has 6 O at 2.09 to 2.14 Å, where Zr had 6 O at 2.01 to 2.21 Å.", "These energies put the crystal 31 meV per atom above its competing phases of other formulas, so it is taken as level with them, which narrows the chemical potentials' range or fixes them.", "Of that relaxation, 0.34 eV is the correction for the cell's size, mostly for the ions' polarisation beyond it. The motion and its forces are only those within the cell. By the forces that set off that motion, the phonons' mean energy is 65 meV. That makes the band 0.61 eV wide at half its height in the cold, and 0.66 eV at 300 K. The two states' parabolas cross 0.49 eV up, which is the classical barrier to capture without light. Any error in HSE06's gap passes into these energies. Stiff modes rule the phonons' mean energy, and far softer ones the atoms' motion, so that Huang–Rhys factor can't be trusted. This isn't the light of a transition within Mo's own d or f shells, which wasn't calculated. In our tests of an earlier version of this method in GaN, emission peaks were 0.15 to 0.9 eV too low, or 4 to 26% of its gap.", "Where Mo has a partly filled d or f shell, its levels are less sure, since r²SCAN misplaces such a shell.", "The charge −2 misses being stable by 0.24 eV. But its electron is taken to move with the conduction-band bottom from r²SCAN to HSE06, which adds 0.46 eV, while those at −4 aren't, in much the same structure. So it may be stable, and its energy and levels aren't settled. Whether a charge more negative than −1 is stable isn't known, since that turns on an energy that this method can't give.", "These numbers aren't settled, and are only for information. With the Fermi level at the valence-band top, the formation energy came out at 7.39 eV at a charge of −2, 11.22 eV at −3 and 14.41 eV at −4. Counted from the valence-band top, the runs put the level (−1/−4) at 3.63 eV.", "O₂ is taken as no richer than at 1000 K and 1 bar, and all else is at 0 K. With the Fermi level less than 2.09 eV above the valence-band top, or less than 0.36 eV below the conduction-band bottom, its energy is below zero, so it would form until it had pushed the Fermi level back.", "The charges +1 and 0 are stable by 0.10 eV at most, which is within this method's error, so they may not all be stable. In such a compound of Pb and Ti, HSE06's gap may be too wide as well as too narrow, and the levels' depths err with it. The edges' error also passes into the formation energies of charged states, and of those with a shallow or localised carrier.", "The chemical potentials rest on energies at 0 K in r²SCAN, by our DFT code, of the elements, the host and any competing phases, each relaxed within its symmetry and searched for lower magnetic states in small cells. Those phases were picked from lists of known and predicted crystals by earlier calculations and learned potentials' estimates, so one may have been missed. Unmeasured cells that seem to be only the host with a little of the guest weren't counted."], "on HSE06": ["Our DFT code then relaxed the perfect cell and eight of the defect's structures in HSE06, on the same lattice. The perfect cell's atoms moved by up to 0.04 Å, which gained 0.07 eV, and the defect's structures were given the same moves beforehand. The valence-band top and the gap of 3.92 eV are HSE06's by our DFT code for the crystal's own cell, whose atoms were relaxed likewise, but on a k-mesh and with its symmetry kept. That widened the gap by 0.04 eV.", "At each structure's end our DFT code searched for a lower electronic state, with the net spin free. The atoms were held in that search, so it can miss a state that is lower only once they have moved. For the states that count it found none more than 0.03 eV lower.", "At a charge of −3 the defect was also relaxed from the structure and spin that it has in DD-RSH-CAM, which gave no clearly lower state that it holds tightly.", "With r²SCAN, VASP also relaxed the states that are stable or nearly so in a larger supercell, of 130 atoms whose images lie 12.8 Å apart, and corrected them likewise. That changed their energies by +0.05 eV at +2, +0.02 eV at +1, +0.02 eV at 0, −0.04 eV at −1, −0.01 eV at −2, −0.16 eV at −3 and +0.02 eV at −4. HSE06 wasn't run in that cell, and its energies at those charges are given the same changes. Any other charge takes the change of the nearest one that was repeated.", "As the Fermi level rises through the gap, the defect's charge goes from +2 to +1, then 0, then −1, then −3. (+2/+1) lies 2.30 eV above the valence-band top and 1.62 eV below the conduction-band bottom. (+1/0) lies 2.56 eV above the valence-band top and 1.36 eV below the conduction-band bottom. (0/−1) lies 2.60 eV above the valence-band top and 1.32 eV below the conduction-band bottom. (−1/−3) lies 3.22 eV above the valence-band top and 0.70 eV below the conduction-band bottom. It takes more than one electron at once, but there the charge −2 lies 0.09 eV higher, so near that a negative U isn't shown.", "Not all of that study's levels are settled.", "At a charge of +2, it has 6 O at 1.77 to 2.14 Å, where Zr had 6 O at 2.00 to 2.23 Å. At a charge of +1, with one unpaired electron and 72% of the atoms' spin on one Mo, it has 6 O at 1.74 to 2.15 Å, where Zr had 6 O at 2.00 to 2.23 Å. At a charge of 0, with two unpaired electrons and 76% of the atoms' spin on one Mo, it has 6 O at 1.90 to 2.14 Å, where Zr had 6 O at 2.00 to 2.23 Å. At a charge of −1, with three unpaired electrons and 77% of the atoms' spin on one Mo, it has 6 O at 2.07 to 2.15 Å, where Zr had 6 O at 2.00 to 2.23 Å. At a charge of −3, with one unpaired electron and 48% of the atoms' spin on one Mo, it has 6 O at 2.05 to 2.13 Å, where Zr had 6 O at 2.00 to 2.23 Å.", "At a charge of +1 the defect can capture a hole from the valence-band top, which frees 2.30 eV. The atoms then move, by 8.3 amu^½ Å in mass-weighted distance, and give 1.12 eV to phonons, so the emission peaks at 1.17 eV. Of that relaxation, 0.36 eV is the correction for the cell's size, mostly for the ions' polarisation beyond it. The motion and its forces are only those within the cell. By the forces that set off that motion, the phonons' mean energy is 68 meV. That makes the band 0.65 eV wide at half its height in the cold, and 0.70 eV at 300 K. The two states' parabolas cross 0.31 eV up, which is the classical barrier to capture without light. Any error in HSE06's gap passes into these energies. Stiff modes rule the phonons' mean energy, and far softer ones the atoms' motion, so that Huang–Rhys factor can't be trusted. This isn't the light of a transition within Mo's own d or f shells, which wasn't calculated. This hybrid's light, as it's calculated here, wasn't checked against measurement.", "Where Mo has a partly filled d or f shell, its levels are less sure, since its starting structures and spins come from semilocal functionals, and a hybrid too can misplace such a shell.", "The charge 0 is stable by only 0.02 eV, which is within this method's error, so it may not be stable at all. In the study in r²SCAN, the last electron at a charge of −3 is bound hardly more deeply, if at all, than one that traps itself in the perfect crystal, which gains 0.39 eV with its self-interaction avoided. So it may belong or pass to the host, and that charge may not be stable. In such a compound of Pb and Ti, HSE06's gap may be too wide as well as too narrow, and the levels' depths err with it."], "on DD-RSH-CAM": ["Our DFT code then relaxed the perfect cell and eight of the defect's structures in DD-RSH-CAM, on the same lattice. The perfect cell's atoms moved by up to 0.06 Å, which gained 0.17 eV, and the defect's structures were given the same moves beforehand. The valence-band top and the gap of 4.42 eV are DD-RSH-CAM's by our DFT code for the crystal's own cell, whose atoms were relaxed likewise, but on a k-mesh and with its symmetry kept. That widened the gap by 0.05 eV. DD-RSH-CAM's share of exact exchange falls from 100% at short range to 16% at long range, which is the inverse of the crystal's electronic permittivity, and is half way between at 0.3 Å. Where a band edge is made of d levels whose shell isn't full, DD-RSH-CAM's gap can be far too wide: by 1 to 3 eV in the monoxides from MnO to NiO (Liu et al., 2020, J. Phys.: Condens. Matter 32, 015502). In our tests it is 0.7 eV too wide in TiO₂, whose shell is empty, and in LiCoO₂, whose cobalt has no moment, it is 6.5 eV where HSE06 gives 4.2.", "At each structure's end our DFT code searched for a lower electronic state, with the net spin free. The atoms were held in that search, so it can miss a state that is lower only once they have moved. For the states that count it found none more than 0.03 eV lower.", "At a charge of −3 the defect was also relaxed from the structure and spin that it has in HSE06, which gave no clearly lower state that it holds tightly.", "With r²SCAN, VASP also relaxed the states that are stable or nearly so in a larger supercell, of 130 atoms whose images lie 12.8 Å apart, and corrected them likewise. That changed their energies by +0.05 eV at +2, +0.02 eV at +1, +0.02 eV at 0, −0.04 eV at −1, −0.01 eV at −2, −0.16 eV at −3 and +0.02 eV at −4. DD-RSH-CAM wasn't run in that cell, and its energies at those charges are given the same changes. Any other charge takes the change of the nearest one that was repeated.", "As the Fermi level rises through the gap, the defect's charge goes from +2 to +1, then 0, then −1, then −3. (+2/+1) lies 2.40 eV above the valence-band top and 2.02 eV below the conduction-band bottom. (+1/0) lies 2.64 eV above the valence-band top and 1.77 eV below the conduction-band bottom. (0/−1) lies 2.66 eV above the valence-band top and 1.75 eV below the conduction-band bottom. (−1/−3) lies 3.23 eV above the valence-band top and 1.19 eV below the conduction-band bottom. It takes more than one electron at once (negative U), and there the charge −2 lies 0.12 eV higher.", "That puts (+2/+1) 1.45 eV, (+1/0) 1.25 eV, (0/−1) 1.23 eV and (−1/−4) 0.25 eV below HSE06's conduction-band bottom. Not all of that study's levels are settled.", "At a charge of +2, it has 6 O at 1.76 to 2.15 Å, where Zr had 6 O at 1.99 to 2.24 Å. At a charge of +1, with one unpaired electron and 72% of the atoms' spin on one Mo, it has 6 O at 1.73 to 2.16 Å, where Zr had 6 O at 1.99 to 2.24 Å. At a charge of 0, with two unpaired electrons and 78% of the atoms' spin on one Mo, it has 6 O at 1.89 to 2.15 Å, where Zr had 6 O at 1.99 to 2.24 Å. At a charge of −1, with three unpaired electrons and 79% of the atoms' spin on one Mo, it has 6 O at 2.07 to 2.15 Å, where Zr had 6 O at 1.99 to 2.24 Å. At a charge of −3, with one unpaired electron and 49% of the atoms' spin on one Mo, it has 6 O at 2.07 to 2.15 Å, where Zr had 6 O at 1.99 to 2.24 Å.", "At a charge of +1 the defect can capture a hole from the valence-band top, which frees 2.40 eV. The atoms then move, by 8.5 amu^½ Å in mass-weighted distance, and give 1.30 eV to phonons, so the emission peaks at 1.10 eV. Of that relaxation, 0.37 eV is the correction for the cell's size, mostly for the ions' polarisation beyond it. The motion and its forces are only those within the cell. By the forces that set off that motion, the phonons' mean energy is 71 meV. That makes the band 0.71 eV wide at half its height in the cold, and 0.76 eV at 300 K. The two states' parabolas cross 0.23 eV up, which is the classical barrier to capture without light. Any error in DD-RSH-CAM's gap passes into these energies. Stiff modes rule the phonons' mean energy, and far softer ones the atoms' motion, so that Huang–Rhys factor can't be trusted. This isn't the light of a transition within Mo's own d or f shells, which wasn't calculated. This hybrid's light, as it's calculated here, wasn't checked against measurement.", "Where Mo has a partly filled d or f shell, its levels are less sure, since its starting structures and spins come from semilocal functionals, and a hybrid too can misplace such a shell.", "The charge 0 is stable by only 0.01 eV, which is within this method's error, so it may not be stable at all. In the study in r²SCAN, the last electron at a charge of −3 is bound hardly more deeply, if at all, than one that traps itself in the perfect crystal, which gains 0.39 eV with its self-interaction avoided. So it may belong or pass to the host, and that charge may not be stable."]}, "run_times": ["HSE06 single point, with a search for lower states, in our DFT code, 2 runs (60 atoms): 167 to 232 s each on 8 vCPUs (AMD EPYC, Intel Xeon).", "HSE06 relaxation, with a search for lower states, in our DFT code, 11 runs (60 atoms): 218 to 7,339 s each on 8 vCPUs (AMD EPYC, Intel Xeon).", "HSE06 band edges of the host in our DFT code (10 atoms): 26 s on 16 vCPUs (AMD EPYC).", "HSE06 relaxation of the host's own cell in our DFT code (10 atoms): 149 s on 8 vCPUs (Intel Xeon).", "HSE06 band edges of the host in our DFT code (10 atoms): 80 s on 8 vCPUs (Intel Xeon).", "DD-RSH-CAM single point, with a search for lower states, in our DFT code, 2 runs (60 atoms): 275 to 562 s each on 8 vCPUs (AMD EPYC, Intel Xeon).", "DD-RSH-CAM relaxation, with a search for lower states, in our DFT code, 11 runs (60 atoms): 348 to 10,682 s each on 8 vCPUs (AMD EPYC, Intel Xeon).", "DD-RSH-CAM band edges of the host in our DFT code (10 atoms): 46 s on 16 vCPUs (AMD EPYC).", "DD-RSH-CAM relaxation of the host's own cell in our DFT code (10 atoms): 126 s on 8 vCPUs (AMD EPYC).", "DD-RSH-CAM band edges of the host in our DFT code (10 atoms): 94 s on 8 vCPUs (AMD EPYC).", "HSE06 single point of a reference in our DFT code, 2 runs (1 to 2 atoms): 21 to 41 s each on 8 vCPUs (AMD EPYC).", "r²SCAN single point, with a search for lower states, in our DFT code, 6 runs (60 atoms): 42 to 214 s each on 8 vCPUs (AMD EPYC, Intel Xeon).", "r²SCAN single point of a reference in our DFT code, 2 runs (1 to 2 atoms): 4 to 8 s each on 8 vCPUs (AMD EPYC).", "G₀W₀ of the host in our DFT code (10 atoms): 34 s on 16 vCPUs (Intel Xeon).", "G₀W₀ of a doped supercell in our DFT code (60 atoms): 53 s on 16 vCPUs (AMD EPYC)."]}